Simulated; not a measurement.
{"formula": "Sr2PdAg3Sn4", "space_group": "P-4m2", "property": "plasma frequency and Fermi velocity", "method": {"name": "r²SCAN", "program": "The DFT code and BoltzTraP2 26.3.1", "known_error": "In our tests on 28 metals, its plasma frequencies missed the measured ones by 13% in the median and were mostly too high, most of all in the magnets Fe and FeSn, at 1.7 and 2.6 times the measured."}, "notes": ["BoltzTraP2 interpolated the bands from 3570 irreducible k-points. The sums over the Fermi surface are at 300 K, without spin–orbit coupling. The plasma frequency is Drude's, unscreened. All electrons are taken to have one mean free path λ, which isn't calculated. Correlations that make electrons heavier are left out."], "structure": {"cell": {"a": 4.693, "c": 11.363}, "sites": [["Sr", "2g", 0, 0.5, 0.239], ["Pd", "1a", 0, 0, 0], ["Ag", "1b", 0.5, 0.5, 0], ["Ag", "2g", 0, 0.5, 0.6414], ["Sn", "1c", 0.5, 0.5, 0.5], ["Sn", "1d", 0, 0, 0.5], ["Sn", "2g", 0, 0.5, 0.8802]], "relaxed_in": "r²SCAN", "starting_structure": "a calculated one from the Alexandria database"}, "values": {"plasma_frequency_eV": 5.05, "rms_fermi_velocity_1e5_m_per_s": 7.31, "resistivity_times_mean_free_path_1e-16_ohm_m2": 14.8, "lowest_plasma_frequency_eV": 3.35, "highest_plasma_frequency_eV": 5.71, "resistivity_times_mean_free_path_along_best_axis_1e-16_ohm_m2": 11.8, "resistivity_times_mean_free_path_along_worst_axis_1e-16_ohm_m2": 29.8}, "ground_state": {"method": "r²SCAN", "program": "dft", "energy_above_hull_meV_per_atom": 38, "magnetic_order": "none"}, "notes_on_the_results": {"notes": ["The plasma frequency is 5.71 eV in the ab plane and 3.35 along c, with a root mean square of 5.05. On their own k-mesh, these sums have 0.46 states per eV and atom at the Fermi level.", "The resistivity times λ is 11.8 × 10⁻¹⁶ Ω m² in the ab plane and 29.8 along c, with a harmonic mean of 14.8."]}, "run_times": {"this_property": ["r²SCAN single point with band energies (10 atoms, 196 k-points, bands at 40 k-points): 27 s on 4 vCPUs (AMD EPYC).", "r²SCAN single point with band energies, 13 runs (10 atoms, 196 k-points): from 14 s (bands at 92 k-points) to 69 s (bands at 1,190 k-points) on 16 vCPUs, summing to 9.0 min.", "BoltzTraP2, band interpolation and Boltzmann transport, 5 runs (10 atoms): from 6 s (5 bands, 40 irreducible k-points) to 21 s (6 bands, 1,350 irreducible k-points) on 4 vCPUs (AMD EPYC), summing to 53 s.", "BoltzTraP2, band interpolation and Boltzmann transport (10 atoms, 6 bands, 3,570 irreducible k-points): 57 s on 32 vCPUs (Intel Xeon).", "Together these used 3.0 vCPU-hours."]}}